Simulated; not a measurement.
{"formula": "Ba2MgAu", "space_group": "P4/mmm", "property": "optical response and colour of a metal", "method": {"name": "r²SCAN", "program": "dft", "known_error": "In our tests on 21 metals, its reflectance near 633 nm missed the measured one by 4 percentage points in the median, but by 19 to 28 in copper, TiN and AuAl₂, and in an earlier test by 38 in VN."}, "notes": ["The spectrum is that of independent particles, without local fields or spin–orbit coupling. The free electrons' damping isn't calculated, but taken as 0.1 eV. The transitions between bands are smeared by 0.1 eV, and their lifetimes, which would smooth peaks and dips, are left out.", "A reflectance is a flat surface's at normal incidence, and the colour is that of its mirror reflection in daylight. They and ε are means over polarisations. The film is free-standing and has that mean ε, and the sunlight is AM1.5G. The sphere is far smaller than the wavelength, and a value for a range is a mean over photon energy. The dip is the lowest clear local minimum from 390 to 750 nm, and its place is only rough.", "r²SCAN puts the filled d bands of Au too high, so any transitions from them begin too low, in a true metal by some tenths of an eV.", "The lowest plasmon is taken as the first energy at which ε₁ rises through zero with an ε₂ under 2, or under 5 if that zero is sharp. The strongest peak of energy loss can lie far higher. Over 8 eV ε₁ often grazes zero, so the plasmon can be many eV wide, and another zero could have counted. Its energy hasn't been tested against measurement."], "caution": "The crystal's structure or ground state is in some doubt; see the notes after the results.", "values": {"unscreened_plasma_energy_of_free_electrons_eV": 4.15, "least_unscreened_plasma_energy_over_polarisations_eV": 4.05, "polarisation_of_plasmon_and_onset": "none, as they are those of the mean ε", "lowest_plasmon_eV": 8.38, "interband_onset_eV": null, "reflectance_percent": {"450 nm": 49, "550 nm": 52, "633 nm": 41, "650 nm": 41}, "permittivity_at_633_nm": {"ε1": 0.61, "ε2": 10}, "dip_in_reflectance": {"wavelength_nm": 650, "reflectance_percent": 41}, "interband_ε2": {"0.5 eV": 28, "0.75 eV": 22, "1 eV": 18, "1.25 eV": 11, "1.5 eV": 7.9, "2 eV": 10, "3 eV": 4.7, "5 eV": 2.9}, "colour_CIELAB": {"L*": 76, "a*": -11, "b*": 0, "C*": 11}, "sunlight_absorbed_by_an_opaque_piece_percent": 43, "daylight_through_a_10_nm_film_percent": 36, "width_of_hyperbolic_range_eV": 0.0, "absorption_of_a_small_sphere_in_water_um2_per_um3": {"400 to 700 nm": 34, "700 to 1350 nm": 12}, "mean_interband_ε2_from_800_to_2500_nm": 17}, "structure": {"cell": {"a": 4.067, "c": 8.813}, "sites": [["Ba", "2g", 0, 0, 0.2832], ["Mg", "1c", 0.5, 0.5, 0], ["Au", "1d", 0.5, 0.5, 0.5]], "relaxed_in": "r²SCAN", "starting_structure": "a calculated one from the Alexandria database"}, "ground_state": {"method": "r²SCAN", "program": "dft", "energy_above_hull_meV_per_atom": 69, "magnetic_order": "none"}, "notes_on_the_results": {"notes": ["The free electrons' plasma energy is 4.15 eV (4.2 across c and 4.0 along c). The mean ε₁ first rises through zero at 1.86 eV, but with an ε₂ of 9.4 that is too damped to count as a plasmon. The lowest zero that is sharp, or has little loss, is the plasmon at 8.38 eV.", "Up to 8 eV, the mean ε₂ of the transitions between bands has local peaks of 13 at 2.2 eV and 5.6 at 3.5 eV. It is already over 1 at 0.3 eV, the lowest energy that is looked at, so no onset is given. A clear window, in which it stays under 1 just above the plasmon, is looked for only where the plasmon lies under 5 eV.", "Between 0.5 and 5 eV, a small sphere of it in water absorbs with its most prominent peak at 4.92 eV, where its cross-section for each volume is 105 μm² per μm³ and ε is −1.4 + 3.7i for the polarisation that absorbs most. The sphere's plasmon needs ε₁ near −3.5 and a small ε₂.", "From 4.10 eV to 4.56 eV, ε₁ is negative for one polarisation and positive for another, and that is the widest of several such stretches. But to count as hyperbolic it has to be larger in size than ε₂ in both, and no such range is 0.05 eV wide. Within that stretch it comes nearest at 4.40 eV, where ε is −1.1 + 4.0i across c and 0.45 + 4.1i along c.", "The remaining notes are on the crystal's structure and ground state.", "Another structure of this formula, one from Alexandria in space group R3m, lies 26 meV per atom below the crystal."]}, "run_times": {"this_property": ["r²SCAN single point with independent-particle optics (4 atoms, 432 k-points, 76 bands, k·p interpolation between the k-points): 80 s on 4 vCPUs (Intel Xeon)."]}}